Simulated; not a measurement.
{"material": "amorphous SiO₂/largely crystalline HfO₂ with an oxide layer of 50% Ca and 50% Sr", "family": "dipole layers between amorphous silica and largely crystalline hafnia", "design": {"dopant": "Sr", "codopant": "Ca", "share": 50}, "added_cations_1e14_per_cm2": {"Ca": 3.63, "Sr": 3.63}, "method": "Learned potentials made this structure. NEP89 quenched the two films, and PET-MAD relaxed them, and then, with every mass set to 25 u, melted the middle of the stack at 5000 K, held it at 3200 K for 4.5 ps, cooled it to 1400 K in 9 ps and then to 100 K, and relaxed it. r²SCAN at 500 eV (PAW, Γ point, dipole correction) then relaxed it for up to 12 steps, towards 0.12 eV/Å. Atoms tagged 0 stayed where the potentials put them, and those tagged 2 moved as one body. The undoped stacks' and crystalline oxides' values were calculated beforehand in the DFT code, with the same PAW files. A threshold shift is the vacuum step of a blank, which is the same stack with a layer of HfO₂, less this stack's.", "check_against_measurements": "This method missed its check: for six elements, differences between mean shifts were 0.32 V off, where 0.25 was allowed and predicting no change gives 0.44. That supports a large change's direction, and not its size. The other quantities are unchecked. No measured shift was compared for Ca. Measured with Sr alone, in other stacks: the most negative of five caps of unknown dose (Kirsch et al., Applied Physics Letters, 2008), whose shifts were 0.25 to 0.6 V in size (Sivasubramani et al., VLSI Symposium 2007).", "limits": "There is no silicon channel, gate metal or fixed charge, and the layer was put at the interface by hand. The potentials have no explicit long-range electrostatics. PET-MAD's energies favour large dipoles more than r²SCAN's do, so it probably exaggerates differences between layers. The slab's free faces can set its gap. The melt's height is fixed by an assumed volume for each oxide, which the added thickness mostly repeats.", "note": "This is one small glass. Its step scatters from glass to glass by 0.6 to 1.2 V, depending on the layer, so only the mean of many is a prediction. A state's shares are as the DFT code divides it among the atoms, and another division would give other shares.", "zero_of_the_shifts": "The blank only adds HfO₂ to HfO₂, which should shift nothing, yet its vacuum step lies 0.26 ± 0.05 V from that of the stack with no layer, for an unknown cause. So the zero of these shifts is unsure by about that much, and those from the blank were mostly more negative than the measured ones.", "threshold_shift_of_all_cells_V": {"mean": -1.178, "standard_error": 0.075, "cells": 127, "mean_from_the_stack_with_no_layer": -0.917}, "r2SCAN": {"vacuum_step_hafnia_less_silica_eV": 0.597, "slab_gap_eV": 3.46, "highest_filled_state_shares": {"Si": 0.0, "O": 0.95, "Hf": 0.05, "Ca": 0.0, "Sr": 0.0}, "lowest_empty_state_shares": {"Si": 0.25, "O": 0.68, "Hf": 0.0, "Ca": 0.0, "Sr": 0.07}, "threshold_shift_V": -2.429, "largest_force_left_eV_per_angstrom": 0.309, "dopants": {"Ca": {"effective_coordination_number": 5.11, "oxygen_bond_angstrom": 2.358, "share_of_its_oxygens_on_Si": 0.56, "share_of_its_oxygens_on_Hf": 0.67}, "Sr": {"effective_coordination_number": 4.78, "oxygen_bond_angstrom": 2.514, "share_of_its_oxygens_on_Si": 0.7, "share_of_its_oxygens_on_Hf": 0.48}}, "Si_O_Si_bridges": 39, "oxygens_on_one_Si": 18, "O_O_bonds": 0}, "structure_from_the_learned_potentials": {"cell_angstrom": [10.5, 10.5, 29.0], "elements": "Si O O O O Si O Si O O O O O O O O Si O O O O Si Si O Si Si Si Si O O O O O O O O O Si O O O Si Si O O O Si O Si Si Si Si O O Si O O O O O O O Si Si O O Si Si O Si O O Hf O O O Hf O O Hf O Hf Hf Hf O O O Hf Hf Hf O O O O O O O O O O O Hf O Hf Hf O O O Hf Hf O Hf O Hf O O O O O Hf Hf O O O O O Hf O O O O Hf Hf O Hf O O O O O O O Hf Hf O Ca Sr Sr Ca Sr Ca O Sr O O O O O O Ca", "tags": "1111100110011010000000000111011101111111110010011001101101101011000000012121111111212112121212121221222211211111112122222122211122122111222212221111111111111111", "positions_angstrom": [[2.623, 0.247, 10.998], [4.525, 2.565, 12.707], [9.467, 6.497, 13.723], [3.406, 7.71, 13.914], [4.113, 0.316, 10.299], [8.188, 0.898, 6.811], [1.486, 5.811, 5.162], [4.36, 4.071, 12.266], [3.293, 4.288, 11.039], [5.612, 6.841, 7.158], [10.018, 4.666, 8.421], [5.79, 4.41, 11.516], [7.891, 5.927, 11.663], [2.063, 1.444, 7.782], [6.966, 5.858, 14.192], [3.98, 1.221, 5.833], [5.26, 0.381, 6.404], [0.76, 6.857, 7.477], [5.217, 0.581, 8.004], [10.128, 4.132, 5.915], [8.543, 2.496, 7.137], [6.962, 6.324, 7.957], [1.515, 7.2, 6.071], [6.756, 0.891, 5.999], [4.861, 9.972, 9.113], [1.88, 5.027, 11.022], [0.513, 2.33, 11.031], [0.213, 7.166, 14.537], [9.312, 0.175, 5.836], [5.476, 7.051, 11.24], [9.872, 1.965, 12.082], [2.007, 1.713, 11.267], [3.102, 7.544, 6.285], [7.332, 1.986, 12.748], [1.916, 6.224, 12.114], [2.612, 9.661, 12.14], [6.299, 9.581, 9.78], [1.629, 3.975, 16.519], [1.637, 10.147, 9.823], [0.085, 1.729, 9.539], [6.609, 5.508, 9.318], [7.25, 9.797, 15.476], [1.259, 4.335, 5.875], [4.125, 8.691, 8.42], [1.56, 5.921, 9.704], [7.865, 5.227, 7.091], [2.407, 1.551, 6.152], [0.695, 3.941, 11.078], [8.769, 2.441, 13.229], [0.943, 5.465, 8.298], [9.067, 4.085, 7.17], [7.828, 9.157, 9.197], [6.281, 8.542, 16.09], [0.387, 9.993, 7.701], [8.208, 5.552, 13.232], [1.487, 6.115, 14.593], [1.448, 0.438, 5.456], [8.909, 9.104, 10.33], [0.516, 4.694, 17.486], [7.754, 7.709, 8.39], [9.218, 1.812, 14.658], [8.077, 10.421, 8.156], [6.409, 5.842, 10.915], [2.72, 6.313, 13.571], [0.643, 8.482, 5.518], [5.111, 9.277, 6.079], [0.287, 9.986, 6.078], [4.492, 8.036, 6.963], [2.027, 2.975, 5.418], [0.948, 0.635, 8.702], [1.867, 4.512, 7.378], [1.717, 2.347, 17.009], [8.525, 9.643, 22.3], [6.743, 5.914, 17.192], [4.644, 9.636, 23.786], [8.569, 5.942, 20.142], [2.105, 1.558, 18.804], [8.755, 7.926, 18.084], [6.501, 0.486, 16.367], [9.9, 7.557, 19.773], [8.824, 4.064, 13.368], [4.329, 7.949, 19.732], [0.69, 0.881, 23.397], [2.281, 9.672, 14.19], [7.41, 0.894, 22.016], [5.805, 9.586, 18.752], [0.774, 8.162, 18.48], [5.942, 0.889, 23.41], [6.836, 7.69, 17.945], [3.282, 6.127, 22.306], [3.543, 9.764, 20.239], [1.835, 9.629, 23.824], [6.059, 7.023, 19.602], [4.644, 6.13, 23.787], [3.344, 6.329, 20.112], [1.836, 6.126, 23.824], [10.366, 7.42, 16.067], [7.089, 6.142, 23.838], [1.839, 2.627, 23.823], [1.118, 10.135, 15.95], [4.694, 4.386, 21.822], [0.692, 7.879, 23.401], [4.69, 0.884, 21.825], [0.691, 4.379, 23.4], [0.595, 1.615, 15.291], [3.509, 2.266, 20.084], [4.647, 2.638, 23.779], [6.219, 2.148, 18.871], [9.638, 0.95, 19.683], [10.236, 9.295, 17.171], [0.553, 5.921, 19.792], [4.97, 0.807, 19.708], [3.053, 4.706, 16.657], [9.924, 4.292, 19.507], [9.937, 0.893, 21.813], [8.945, 9.615, 20.193], [9.942, 7.888, 21.817], [4.694, 7.878, 21.828], [9.894, 9.642, 23.771], [5.941, 4.389, 23.412], [8.527, 6.142, 22.305], [1.639, 1.005, 13.827], [7.412, 7.89, 22.02], [7.09, 2.64, 23.832], [7.087, 9.64, 23.829], [0.609, 2.623, 19.623], [7.46, 2.223, 17.331], [9.03, 0.886, 17.726], [2.163, 0.879, 22.009], [9.896, 6.137, 23.779], [8.62, 2.668, 20.238], [8.525, 2.643, 22.301], [3.28, 9.63, 22.307], [3.929, 8.024, 17.674], [4.651, 9.733, 16.913], [6.487, 3.121, 15.87], [9.939, 4.391, 21.816], [2.168, 7.877, 22.016], [7.412, 4.396, 22.021], [2.164, 4.378, 22.01], [3.838, 0.726, 17.967], [9.898, 2.639, 23.773], [5.943, 7.886, 23.414], [3.28, 2.63, 22.302], [6.826, 10.009, 13.96], [5.719, 1.533, 14.358], [6.318, 4.623, 19.698], [6.147, 1.934, 10.85], [5.315, 4.976, 15.723], [5.764, 7.992, 13.36], [8.875, 5.45, 16.408], [8.523, 3.86, 17.96], [0.368, 8.264, 11.209], [0.774, 0.124, 18.795], [0.958, 3.582, 15.09], [4.006, 10.182, 15.076], [8.767, 9.517, 15.783], [3.886, 5.115, 13.487], [0.664, 8.451, 13.67], [2.078, 6.345, 18.151]]}, "structure_after_r2SCAN": {"cell_angstrom": [10.5, 10.5, 29.0], "elements": "Si O O O O Si O Si O O O O O O O O Si O O O O Si Si O Si Si Si Si O O O O O O O O O Si O O O Si Si O O O Si O Si Si Si Si O O Si O O O O O O O Si Si O O Si Si O Si O O Hf O O O Hf O O Hf O Hf Hf Hf O O O Hf Hf Hf O O O O O O O O O O O Hf O Hf Hf O O O Hf Hf O Hf O Hf O O O O O Hf Hf O O O O O Hf O O O O Hf Hf O Hf O O O O O O O Hf Hf O Ca Sr Sr Ca Sr Ca O Sr O O O O O O Ca", "tags": "1111100110011010000000000111011101111111110010011001101101101011000000012121111111212112121212121221222211211111112122222122211122122111222212221111111111111111", "positions_angstrom": [[2.617, 0.148, 11.035], [4.628, 2.335, 12.709], [9.509, 6.442, 13.457], [3.42, 7.422, 14.005], [4.107, 0.26, 10.325], [8.188, 0.898, 6.811], [1.486, 5.811, 5.162], [4.385, 3.823, 12.215], [3.28, 4.054, 11.014], [5.612, 6.841, 7.158], [10.018, 4.666, 8.421], [5.768, 4.19, 11.393], [8.043, 5.392, 11.546], [2.063, 1.444, 7.782], [6.946, 5.635, 13.954], [3.98, 1.221, 5.833], [5.26, 0.381, 6.404], [0.76, 6.857, 7.477], [5.217, 0.581, 8.004], [10.128, 4.132, 5.915], [8.543, 2.496, 7.137], [6.962, 6.324, 7.957], [1.515, 7.2, 6.071], [6.756, 0.891, 5.999], [4.861, 9.972, 9.113], [1.925, 4.899, 11.005], [0.513, 2.251, 11.118], [0.234, 6.894, 14.473], [9.312, 0.175, 5.836], [5.759, 6.9, 11.304], [9.89, 1.894, 12.2], [1.974, 1.587, 11.389], [3.102, 7.544, 6.285], [7.415, 1.952, 13.01], [2.035, 6.114, 12.063], [2.622, 9.54, 12.163], [6.306, 9.577, 9.768], [1.974, 3.546, 16.623], [1.65, 10.128, 9.807], [0.089, 1.694, 9.594], [6.629, 5.44, 9.268], [7.508, 9.433, 15.421], [1.259, 4.335, 5.875], [4.125, 8.691, 8.42], [1.607, 5.815, 9.697], [7.865, 5.227, 7.091], [2.407, 1.551, 6.152], [0.692, 3.864, 11.12], [8.885, 2.32, 13.463], [0.943, 5.465, 8.298], [9.067, 4.085, 7.17], [7.835, 9.148, 9.2], [6.562, 8.136, 15.994], [0.387, 9.993, 7.701], [8.3, 5.342, 13.177], [1.438, 5.743, 14.454], [1.448, 0.438, 5.456], [8.92, 9.112, 10.329], [0.986, 4.253, 17.714], [7.754, 7.709, 8.39], [9.342, 1.6, 14.848], [8.077, 10.421, 8.156], [6.519, 5.597, 10.903], [2.751, 6.045, 13.564], [0.643, 8.482, 5.518], [5.111, 9.277, 6.079], [0.287, 9.986, 6.078], [4.492, 8.036, 6.963], [2.027, 2.975, 5.418], [0.948, 0.635, 8.702], [1.867, 4.512, 7.378], [2.152, 1.924, 17.046], [9.069, 9.117, 22.379], [7.407, 5.491, 16.855], [5.188, 9.11, 23.865], [9.038, 5.44, 20.2], [2.571, 1.113, 18.861], [9.075, 7.615, 18.232], [6.794, 0.061, 16.4], [10.304, 7.096, 19.836], [9.012, 3.949, 13.705], [4.9, 7.4, 19.79], [1.234, 0.356, 23.476], [2.432, 9.418, 14.275], [7.954, 0.368, 22.096], [6.216, 9.042, 18.718], [1.087, 7.664, 18.411], [6.485, 0.363, 23.489], [7.279, 7.167, 17.758], [3.826, 5.601, 22.385], [4.091, 9.212, 20.316], [2.379, 9.103, 23.903], [6.536, 6.377, 19.378], [5.188, 5.605, 23.866], [3.875, 5.811, 20.175], [2.38, 5.6, 23.903], [10.375, 6.963, 16.016], [7.633, 5.617, 23.917], [2.383, 2.102, 23.902], [1.365, 9.717, 16.038], [5.238, 3.86, 21.901], [1.236, 7.354, 23.48], [5.234, 0.358, 21.904], [1.235, 3.853, 23.479], [0.682, 1.2, 15.583], [4.005, 1.738, 20.156], [5.191, 2.112, 23.858], [6.726, 1.576, 18.942], [10.149, 0.482, 19.771], [10.463, 8.832, 17.222], [1.019, 5.503, 19.934], [5.423, 0.264, 19.774], [3.359, 4.332, 16.548], [10.42, 3.847, 19.612], [10.481, 0.368, 21.892], [9.469, 9.144, 20.277], [10.485, 7.362, 21.896], [5.238, 7.353, 21.907], [10.438, 9.117, 23.85], [6.485, 3.863, 23.491], [9.071, 5.616, 22.384], [1.713, 0.771, 14.05], [7.956, 7.365, 22.099], [7.634, 2.114, 23.911], [7.631, 9.114, 23.908], [1.097, 2.165, 19.701], [7.855, 1.734, 17.339], [9.583, 0.423, 17.694], [2.707, 0.353, 22.088], [10.439, 5.611, 23.858], [9.118, 2.179, 20.313], [9.069, 2.117, 22.38], [3.824, 9.104, 22.386], [4.295, 7.518, 17.742], [4.97, 9.226, 16.964], [6.738, 2.71, 16.024], [10.483, 3.865, 21.895], [2.712, 7.352, 22.095], [7.956, 3.87, 22.1], [2.708, 3.853, 22.09], [4.263, 0.244, 18.031], [10.442, 2.113, 23.852], [6.487, 7.36, 23.494], [3.824, 2.105, 22.381], [7.035, 9.743, 13.932], [5.822, 1.216, 14.517], [6.868, 4.02, 19.833], [6.363, 1.676, 11.039], [5.707, 4.628, 15.691], [5.767, 7.774, 13.442], [9.491, 4.646, 16.276], [8.969, 3.304, 17.997], [0.304, 8.172, 11.356], [1.28, -0.343, 18.918], [0.972, 3.223, 15.384], [4.221, 9.782, 15.14], [9.027, 9.164, 15.747], [3.915, 4.866, 13.427], [0.792, 8.228, 13.753], [2.524, 5.926, 18.292]]}, "run_times": ["melt and quench of 2 cells with the learned potential PET-MAD, 64 runs (160 atoms): 1,929 to 5,325 s each on 4 vCPUs (AMD EPYC, Intel Xeon).", "r²SCAN relaxation, 127 runs (160 atoms): 106 to 887 s each on 16 vCPUs (AMD EPYC, Intel Xeon).", "HSE06 single point, 4 runs (160 atoms): 398 to 723 s each on 16 vCPUs (AMD EPYC, Intel Xeon)."]}